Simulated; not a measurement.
{"formula": "La2(CN2)3", "space_group": "R-3c", "property": "spin–orbit splittings at the band edges", "method": {"name": "r²SCAN with spin–orbit coupling", "program": "dft", "known_error": "In our tests on 11 semiconductors with no atom heavier than tellurium, r²SCAN's split-off energies were typically 5% under the measured ones (in Carrier and Wei, arXiv:cond-mat/0403409), while its gaps are usually too narrow, and its spin splittings have had only one test against measurement (Sakano et al., arXiv:1205.3005)."}, "notes": ["The bands, and so the gap, were made self-consistent with spin–orbit coupling, with no atom moved.", "The crystal has an inversion, which with time reversal keeps every level twofold, so no band's spins are split.", "Coordinates of k are in the reciprocal axes of the conventional cell.", "The remaining notes are on the crystal's structure and ground state.", "The gap in r²SCAN is typically 20 to 30% too narrow, by our tests."], "values": {"r²SCAN_gap_without_the_coupling_eV": 4.09, "r²SCAN_gap_with_the_coupling_eV": 4.09, "valence_top_at": "near k = (0, 0.42, 1.46)", "conduction_bottom_at": "Γ", "valence_spin_splitting_meV": 0, "valence_spin_splitting_coefficient_α_eV_Å": 0, "conduction_spin_splitting_meV": 0, "conduction_spin_splitting_coefficient_α_eV_Å": 0}, "structure": {"cell": {"a": 6.986, "c": 30.289}, "sites": [["La", "12c", 0, 0, 0.1603], ["C", "18e", 0.2794, 0, 0.25], ["N", "36f", 0.017, 0.4273, 0.9541]], "relaxed_in": "r²SCAN", "starting_structure": "a guess, made by putting other elements into another crystal's structure, and relaxing or resizing it with learned potentials"}, "ground_state": {"method": "r²SCAN", "program": "dft", "energy_above_hull_meV_per_atom": 47, "magnetic_order": "none"}, "notes_on_the_results": {"notes": ["Without the coupling, neither edge is a threefold level that lies clear of the other bands, so no split-off energy is given.", "The remaining notes are on the crystal's structure and ground state.", "The crystal lies 47 meV per atom above another structure of this formula, one built by analogy with a form of Ce₂C₃N₆, in space group C2/m."]}, "run_times": {"this_property": ["r²SCAN+SOC single point with band energies (22 atoms, 25 k-points, with a search for the band edges over many further k-points): 20 s on 16 vCPUs (AMD EPYC)."]}}